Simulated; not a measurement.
{"formula": "Ca2MgPd3Ga4", "space_group": "P-4m2", "property": "plasma frequency and Fermi velocity", "method": {"name": "r²SCAN", "program": "The DFT code and BoltzTraP2 26.3.1", "known_error": "In our tests on 28 metals, its plasma frequencies missed the measured ones by 13% in the median and were mostly too high, most of all in the magnets Fe and FeSn, at 1.7 and 2.6 times the measured."}, "notes": ["BoltzTraP2 interpolated the bands from 654 irreducible k-points. The sums over the Fermi surface are at 300 K, without spin–orbit coupling. The plasma frequency is Drude's, unscreened. All electrons are taken to have one mean free path λ, which isn't calculated. Correlations that make electrons heavier are left out."], "structure": {"cell": {"a": 4.135, "c": 11.323}, "sites": [["Ca", "2g", 0, 0.5, 0.2607], ["Mg", "1a", 0, 0, 0], ["Pd", "1b", 0.5, 0.5, 0], ["Pd", "2g", 0, 0.5, 0.6307], ["Ga", "1c", 0.5, 0.5, 0.5], ["Ga", "1d", 0, 0, 0.5], ["Ga", "2g", 0, 0.5, 0.8514]], "relaxed_in": "r²SCAN", "starting_structure": "a calculated one from the Alexandria database"}, "values": {"plasma_frequency_eV": 5.36, "rms_fermi_velocity_1e5_m_per_s": 6.58, "resistivity_times_mean_free_path_1e-16_ohm_m2": 11.6, "lowest_plasma_frequency_eV": 3.54, "highest_plasma_frequency_eV": 6.07, "resistivity_times_mean_free_path_along_best_axis_1e-16_ohm_m2": 9.08, "resistivity_times_mean_free_path_along_worst_axis_1e-16_ohm_m2": 25.7}, "ground_state": {"method": "r²SCAN", "program": "dft", "energy_above_hull_meV_per_atom": 67, "magnetic_order": "none"}, "notes_on_the_results": {"notes": ["The plasma frequency is 6.07 eV in the ab plane and 3.54 along c, with a root mean square of 5.36. On their own k-mesh, these sums have 0.49 states per eV and atom at the Fermi level.", "The resistivity times λ is 9.08 × 10⁻¹⁶ Ω m² in the ab plane and 25.7 along c, with a harmonic mean of 11.6."]}, "run_times": {"this_property": ["r²SCAN single point with band energies (10 atoms, 256 k-points, bands at 50 k-points): 20 s on 4 vCPUs (AMD EPYC).", "r²SCAN single point with band energies, 6 runs (10 atoms, 256 k-points): from 12 s (bands at 105 k-points) to 35 s (bands at 320 k-points) on 16 vCPUs (AMD EPYC), summing to 2.5 min.", "BoltzTraP2, band interpolation and Boltzmann transport, 4 runs (10 atoms): from 5 s (9 bands, 50 irreducible k-points) to 9 s (10 bands, 654 irreducible k-points) on 4 vCPUs (AMD EPYC), summing to 28 s.", "Together these used 43 vCPU-minutes."]}}